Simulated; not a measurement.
{"formula": "Y4Ir3Au", "space_group": "P4/mmm", "property": "magnetic moments under pressure", "method": {"name": "r²SCAN, from cells of slightly less and more volume with the shape and atoms relaxed, at 0 K", "program": "dft", "known_error": "In our tests of r²SCAN on three strongly magnetic metals, the net moment's fall with pressure was within 12% of the measured one in two of them, but three times too small in YFe₂, and in 29 crystals whose d ln m/d ln V was 1 or more, another meta-GGA found no magnetic order in half, and typically differed by a factor of two in the rest."}, "notes": ["The values leave out spin–orbit coupling."], "caution": "Some of these results are doubtful; see the notes after them.", "values": {"log_moment_slope_with_log_volume": 3.38, "hydrostatic_bulk_modulus_GPa": 122}, "structure": {"cell": {"a": 3.411, "c": 14.247}, "sites": [["Y", "2g", 0, 0, 0.1206], ["Y", "2g", 0, 0, 0.3622], ["Ir", "1c", 0.5, 0.5, 0], ["Ir", "2h", 0.5, 0.5, 0.2443], ["Au", "1d", 0.5, 0.5, 0.5]], "relaxed_in": "r²SCAN", "starting_structure": "a guess, made by putting other elements into another crystal's structure, and relaxing or resizing it with learned potentials"}, "ground_state": {"method": "r²SCAN", "program": "dft", "energy_above_hull_meV_per_atom": 0, "magnetic_order": "antiferromagnetic"}, "notes_on_the_results": {"notes": ["With 2% less and more volume (steps of 0.02 in ln V), and the shape and atoms relaxed, in the same magnetic order, the pressure changes by +2.56 and −2.33 GPa, which is a bulk modulus of 122 GPa. Each 1% of volume changes a by 0.33% and c by 0.34%.", "The integral of the spin density's size, which is 0.11 μB per atom, changes by −6.72% when squeezed and by +6.80% when stretched, so d ln m/d ln V is 3.38.", "Its elastic constants didn't settle whether the structure is mechanically stable, and these results are for it with its symmetry kept.", "The remaining notes are on the crystal's structure and ground state.", "DFT often gives a metal weak moments that the real one lacks, so this one's may not be real."]}, "run_times": {"this_property": ["r²SCAN relaxation in a fixed cell, 5 runs (16 atoms, 288 k-points, spin-polarised): from 50 s to 84 s (both of those: 3 steps) on 16 vCPUs (AMD EPYC), summing to 5.0 min."]}}